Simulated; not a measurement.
{"subject": "Segregation of Cl in place of Al to the Σ5 (310)[001] symmetric tilt boundary of Al3Sc (L12)", "series": ["Guests in place of Al at the Σ5 (310)[001] symmetric tilt boundary of Al3Sc (L12), in which the guest changes", "Cl in place of Al at the grain boundaries of Al3Sc (L12), in which the boundary changes"], "method": "Plane-wave PAW r²SCAN, at a cutoff of 360 eV, with no spin–orbit coupling, zero-point energy or entropy. The periodic cell has 176 sites and one guest for every 1.06 nm² of the boundary, 8.2 Å from its images. Its size is fixed, and its second boundary, whose atoms are held, is 14.6 Å away. The learned potential PET-MAD proposed forms at the boundary from 97 starts. r²SCAN relaxed 7 of those forms, mostly the likeliest to be lowest. The perfect crystal, in a cell of 108 sites, was searched likewise. Throughout, the perfect crystal included, the guest replaces one Al atom. It may prefer another sort of site, which isn't compared here. A guest beside a vacancy wasn't tried, and a large one may lie lower there. Relaxations ran to 0.015 eV/Å, looser than the program's default, on 4 k-points with a Gaussian smearing of 0.25 eV. Each energy is a single point on 19 k-points, at a smearing of 0.15 eV, with a search for lower electronic states, extrapolated to no smearing. In those the program solves a few k-points and interpolates to the rest, which isn't its default, and the search's trials take a coarser mesh. The other cells' meshes are about as dense. The other methods are such single points on r²SCAN's lowest structures, scaled to their own volume of Al3Sc: PBEsol (390 eV, lengths × 0.9961) and RPBE (390 eV, lengths × 1.0128). Neighbours are an element's atoms up to 1.25 times as far as its nearest. A Bader charge is left out where the program warned that the basins are ill-defined. A segregation energy is a form's energy less that of the guest's lowest form in the perfect crystal, so a negative one means that the boundary binds it. Whether the guest would dissolve or precipitate isn't tested.", "known_errors": "In our tests on 6 cases in conducting compounds, twice the area moved the lowest segregation energy by 0.03 eV on average (3% of the mean size, and at most 0.05 eV), and the change in the work of separation by 0.02 eV on average (2% of the mean size, and at most 0.03 eV). Harder searches on other potentials found a form over 0.05 eV lower, in the bulk or at the boundary, in 1 of 20 random cases, and on the faces in 1 of 20. The wider cells were of NiAl, RuAl and TiN, the searches were in those, ZrN and TaN, and neither had a silicide or an antisite.", "lab_check": "Too few measurements could be compared to pass or fail our segregation energies in conducting compounds. Against the only one, a loosely measured free energy in NiAl, r²SCAN bound the guest too strongly, by 438% of the measured size.", "clean_boundary": {"method": "r²SCAN", "crystal": "L12", "sigma": 5, "disorientation_deg": 36.87, "energy_J_m2": 0.948, "excess_volume_A": 0.36, "work_of_separation_J_m2": 2.34, "roomiest_hole_radius_A": 2.33, "roomiest_hole_radius_in_the_bulk_A": 2.04, "repeat_in_coincidence_cells": 1, "found_by": "A search of 14,203 trials on interatomic potentials, ranked by the learned PET-MAD, varied the grains' slide, the boundary's number of atoms and its repeat, at the crystal's composition. r²SCAN relaxed the lowest candidates, and this is the lowest of those that ended soundly, or the simplest that ties with it."}, "in_the_perfect_crystal": [{"form": "in place of Al", "r²SCAN": {"site_without_the_guest": {"neighbours": "4 Sc at a mean 2.89 Å and 8 Al at a mean 2.89 Å", "Voronoi_volume_A3": 17.1}, "guest_off_that_site_A": 0.39, "guest_to_neighbours_A": {"Al": [2.74, 2.76, 2.87, 2.88, 3.19, 3.21, 3.28, 3.29], "Sc": [2.74, 2.84, 2.89, 3.0]}, "guest_Voronoi_volume_A3": 18.1, "largest_move_of_the_host_A": 0.17, "guest_Bader_charge_e": -1.0}}], "at_the_boundary": [{"form": "in place of Al, 0.2 Å from the plane", "such_places_per_nm2": 1.89, "r²SCAN": {"site_without_the_guest": {"neighbours": "8 Al at a mean 2.74 Å and 2 Sc at a mean 3.01 Å", "Voronoi_volume_A3": 16.8}, "guest_off_that_site_A": 0.84, "guest_to_neighbours_A": {"Al": [2.24], "Sc": [2.58, 2.58]}, "guest_Voronoi_volume_A3": 18.4, "largest_move_of_the_host_A": 0.26, "guest_Bader_charge_e": -1.07, "segregation_energy_eV": -2.08}}, {"form": "in place of Al, 1.0 Å from the plane", "such_places_per_nm2": 1.89, "r²SCAN": {"site_without_the_guest": {"neighbours": "6 Al at a mean 2.77 Å and 4 Sc at a mean 2.91 Å", "Voronoi_volume_A3": 16.7}, "guest_off_that_site_A": 0.82, "guest_to_neighbours_A": {"Al": [2.35], "Sc": [2.63, 2.63, 2.67, 2.68]}, "guest_Voronoi_volume_A3": 17.5, "largest_move_of_the_host_A": 0.41, "segregation_energy_eV": -1.97}}, {"form": "in place of Al, 1.3 Å from the plane", "such_places_per_nm2": 1.89, "r²SCAN": {"site_without_the_guest": {"neighbours": "7 Al at a mean 2.91 Å and 5 Sc at a mean 3.02 Å", "Voronoi_volume_A3": 18.1}, "guest_off_that_site_A": 1.21, "guest_to_neighbours_A": {"Sc": [2.51, 2.55, 2.56], "Al": [3.06, 3.06, 3.22, 3.44, 3.56]}, "guest_Voronoi_volume_A3": 21.6, "largest_move_of_the_host_A": 0.71, "segregation_energy_eV": -1.8}}, {"form": "in place of Al, 0.3 Å from the plane (the roomiest site)", "such_places_per_nm2": 1.89, "r²SCAN": {"site_without_the_guest": {"neighbours": "6 Al at a mean 2.78 Å and 4 Sc at a mean 3.04 Å", "Voronoi_volume_A3": 18.7}, "guest_off_that_site_A": 0.89, "guest_to_neighbours_A": {"Al": [2.35], "Sc": [2.48, 2.66, 2.67]}, "guest_Voronoi_volume_A3": 19.6, "largest_move_of_the_host_A": 0.2, "guest_Bader_charge_e": -1.06, "segregation_energy_eV": -1.77}}, {"form": "in place of Al, 0.9 Å from the plane", "such_places_per_nm2": 1.89, "r²SCAN": {"site_without_the_guest": {"neighbours": "8 Al at a mean 2.86 Å and 3 Sc at a mean 3.01 Å", "Voronoi_volume_A3": 18.1}, "guest_off_that_site_A": 0.83, "guest_to_neighbours_A": {"Sc": [2.56, 2.57, 2.57], "Al": [2.68, 2.68, 3.16, 3.3, 3.34, 3.34]}, "guest_Voronoi_volume_A3": 18.8, "largest_move_of_the_host_A": 0.18, "guest_Bader_charge_e": -1.02, "segregation_energy_eV": -1.72}}, {"form": "in place of Al, 1.8 Å from the plane", "such_places_per_nm2": 1.89, "r²SCAN": {"site_without_the_guest": {"neighbours": "6 Al at a mean 2.75 Å and 4 Sc at a mean 2.93 Å", "Voronoi_volume_A3": 17.3}, "guest_off_that_site_A": 0.86, "guest_to_neighbours_A": {"Al": [2.4], "Sc": [2.65, 2.65, 2.67, 2.68]}, "guest_Voronoi_volume_A3": 18.2, "largest_move_of_the_host_A": 0.4, "guest_Bader_charge_e": -1.09, "segregation_energy_eV": -1.68}}, {"form": "in place of Al, 0.4 Å from the plane (the tightest site)", "such_places_per_nm2": 1.89, "r²SCAN": {"site_without_the_guest": {"neighbours": "7 Al at a mean 2.74 Å and 3 Sc at a mean 2.90 Å", "Voronoi_volume_A3": 16.5}, "guest_off_that_site_A": 0.69, "guest_to_neighbours_A": {"Sc": [2.48, 2.58, 2.59], "Al": [2.79, 3.05, 3.05, 3.16, 3.16, 3.3, 3.43]}, "guest_Voronoi_volume_A3": 18.4, "largest_move_of_the_host_A": 0.22, "segregation_energy_eV": -1.45}}], "lowest_form": {"segregation_energy_eV": {"r²SCAN": -2.08, "PBEsol": -1.9, "RPBE": -1.76}, "agreement": "The methods agree on the sign. In r²SCAN, PBEsol and RPBE the boundary binds the guest. They span 0.32 eV, or 15% of the largest."}, "cohesion": {"method": "The cell is parted at the weakest cut that was found for the clean boundary (others may be as weak) by 13 Å of vacuum, with a dipole correction, and relaxed. The change in the work of separation is the guest's energy on the faces less that in its lowest form at the boundary (Rice and Wang's measure), so a positive one strengthens it and a negative one embrittles it. This is ideal brittle parting, with no plasticity, and it matters only as far as the guest gathers there. r²SCAN relaxed 3 of the potential's forms on the faces.", "lab_check": "Too few measurements could be compared to pass or fail our changes to cohesion in conducting compounds. r²SCAN had the right sign for 0 of 2 guests that mechanical tests find to strengthen NiAl's boundaries, or for 2 of 2 with the guest left where the cut finds it. No other compound was checked.", "with_the_guest_in_its_lowest_form_on_or_just_under_either_face": {"form": "1.2 Å beyond the outermost plane of a face that ends in Al and Sc, with one Al site left empty 2.3 Å away", "r²SCAN": {"site_without_the_guest": {"neighbours": "6 Al at a mean 2.77 Å and 2 Sc at a mean 2.91 Å"}, "guest_off_that_site_A": 2.33, "guest_to_neighbours_A": {"Sc": [2.54, 2.54]}, "largest_move_of_the_host_A": 0.18, "change_in_work_function_eV": 0.28, "segregation_energy_eV": -4.74}, "change_in_work_of_separation_eV_per_guest": {"r²SCAN": -2.66, "PBEsol": -2.26, "RPBE": -2.61}, "at_this_coverage": {"r²SCAN": {"J_m2": -0.4, "percent_of_the_clean_work": -17.2}}, "agreement": "The methods agree on the sign. In r²SCAN, PBEsol and RPBE it lowers the work of separation of the boundary. They span 0.40 eV, or 15% of the largest."}, "with_the_guest_left_where_that_cut_finds_it": "the same form"}, "structure": {"about": "The lowest form at the boundary, relaxed in r²SCAN, in Å, from the guest outwards. The boundary is normal to z.", "cell": [[8.173, 0.0, 0.0], [4.087, 12.923, 0.0], [0.0, 0.0, 29.149]], "atoms": "Cl 0.00 0.00 0.00; Al 0.00 0.47 -2.19; Sc 2.10 -1.36 -0.60; Sc -2.11 -1.36 -0.60; Al 0.00 -2.14 1.82; Al 0.00 2.87 -0.69; Al 2.05 -0.25 2.39; Al -2.06 -0.25 2.39; Al -2.07 2.39 1.15; Al 2.07 2.39 1.15; Al 0.00 1.67 2.98; Al 0.00 -3.47 -0.52; Al 0.00 -2.20 -2.99; Al 2.05 2.22 -2.42; Al -2.05 2.22 -2.42; Al 4.08 0.47 0.72; Sc 2.06 -0.31 -3.86; Sc -2.06 -0.31 -3.86; Sc 0.00 -0.87 4.38; Al 4.08 0.40 -1.95; Al -2.03 -4.02 1.08; Al 2.03 -4.02 1.08; Sc 0.00 4.29 1.79; Al 0.00 1.65 -4.56; Al -4.09 -2.06 1.73; Al 4.09 2.84 -0.67; Al -2.04 -2.79 3.71; Al 2.05 -2.79 3.72; Al 0.00 4.18 -3.08; Sc -2.04 -4.24 -2.37; Sc 2.04 -4.24 -2.37; Sc 2.04 4.89 -0.92; Sc -2.04 4.89 -0.93; Al -4.09 -3.51 -0.52; Al 4.09 1.73 3.13; Al -2.04 1.08 5.00; Al 2.04 1.08 5.00; Al -4.09 -2.22 -2.98; Al -2.04 3.66 3.71; Al 2.04 3.66 3.71; Sc 0.00 -4.75 3.10; Al 0.00 -0.99 -5.72; Al 0.00 -6.02 0.51; Sc -4.09 -0.88 4.42; Al 2.04 -2.91 -5.00; Al -2.04 -2.91 -5.00; Sc 4.09 4.33 1.81; Al 4.08 1.64 -4.44; Sc 0.00 3.01 5.62; Al 0.00 -4.80 -4.37; Sc -2.05 3.56 -5.07; Sc 2.05 3.56 -5.07; Al 0.00 -6.23 -2.03; Al 4.09 4.17 -3.07; Al 0.00 -3.44 5.67; Al 2.05 0.98 -6.40; Al -2.06 0.98 -6.40; Al -2.04 -1.51 6.32; Al 2.05 -1.51 6.32; Sc -4.08 -4.71 3.07; Al -2.04 6.25 2.29; Al 2.04 6.25 2.29; Al 0.00 0.44 6.95; Al 0.00 5.61 4.34; Al -4.09 -0.98 -5.72; Al -4.08 -6.05 0.51; Al 2.04 6.10 -3.71; Al -2.04 6.10 -3.71; Sc 4.09 3.03 5.66; Al 0.00 2.94 -7.03; Al 2.05 -5.37 5.01; Al -2.05 -5.37 5.01; Al -4.09 -4.80 -4.37; Al -4.09 -6.22 -2.04; Al -4.08 -3.44 5.67; Al 0.00 -3.55 -7.00; Al 0.00 5.51 -5.67; Sc -2.04 -1.61 -7.64; Sc 2.04 -1.61 -7.64; Al 4.09 0.44 6.96; Al 4.09 5.61 4.35; Al -2.04 2.37 7.58; Al 2.04 2.37 7.58; Al -2.04 4.97 6.29; Al 2.04 4.97 6.29; Al 0.00 0.33 -8.31; Sc 0.00 -2.14 8.27; Sc 2.04 -5.48 -6.32; Sc -2.04 -5.48 -6.32; Al 4.09 2.93 -7.01; Al -4.09 -3.55 -7.00; Al -2.04 -4.08 7.60; Al 2.05 -4.08 7.60; Al 4.09 5.50 -5.67; Al -2.04 -0.20 8.92; Al 2.05 -0.20 8.92; Sc 0.00 -6.02 6.96; Al 4.09 0.33 -8.32; Al -2.04 4.86 -7.63; Al 2.04 4.86 -7.63; Al 0.00 4.32 8.21; Sc -2.04 2.28 -8.96; Sc 2.05 2.28 -8.96; Sc -4.08 -2.14 8.27; Sc 0.00 1.75 9.52; Al 0.00 -2.26 -9.60; Sc -4.09 -6.01 6.96; Al -2.04 -4.19 -8.93; Al 2.04 -4.19 -8.93; Al 4.09 4.32 8.22; Al 0.00 -6.12 -8.27; Al -2.04 -0.32 -10.25; Al 2.04 -0.32 -10.25; Al 0.00 4.22 -9.60; Sc 4.09 1.75 9.52; Al -4.09 -2.26 -9.60; Al 0.00 -4.71 9.59; Al -2.04 -2.82 10.21; Al 2.05 -2.82 10.21; Al 0.00 -0.79 10.86; Al -2.04 3.67 10.15; Al 2.04 3.67 10.15; Al 0.00 1.64 -10.89; Al -4.09 -6.12 -8.27; Al -2.04 6.27 8.89; Al 2.05 6.27 8.89; Al 4.09 4.22 -9.59; Al -4.09 -4.71 9.59; Al -4.09 -0.79 10.86; Al -2.04 1.12 11.49; Al 2.04 1.12 11.50; Al 4.09 1.64 -10.89; Al 0.00 -4.84 -10.89; Sc -2.04 -2.92 -11.52; Sc 2.04 -2.92 -11.52; Sc -2.04 6.17 -10.20; Sc 2.04 6.17 -10.20; Sc 0.00 5.61 10.75; Al -2.04 3.57 -11.49; Al 2.05 3.57 -11.49; Al 0.00 -0.96 -12.31; Al 0.00 3.09 12.16; Al -4.09 -4.84 -10.89; Sc 0.00 -3.38 12.21; Al -2.04 -1.39 12.53; Al 2.04 -1.39 12.53; Sc 4.09 5.61 10.76; Al -2.04 -5.42 11.61; Al 2.04 -5.42 11.61; Sc -2.04 0.99 -12.79; Sc 2.04 0.99 -12.79; Al -4.09 -0.96 -12.30; Al 4.09 3.09 12.16; Sc -4.09 -3.38 12.21; Al 0.00 5.57 -12.23; Sc 0.00 0.42 13.64; Al -2.04 4.90 12.63; Al 2.05 4.90 12.63; Al 0.00 2.93 -13.50; Al 0.00 -3.60 -13.53; Al 4.09 5.57 -12.23; Al -2.04 -5.56 -12.87; Al 2.04 -5.56 -12.87; Al -2.04 2.46 13.87; Al 2.04 2.46 13.87; Sc 4.09 0.42 13.64; Al -2.04 -1.60 -14.08; Al 2.04 -1.60 -14.08; Al 4.09 2.93 -13.50; Al -4.09 -3.60 -13.53; Al -2.04 -4.16 14.03; Al 2.04 -4.16 14.03; Al -2.04 4.83 -13.87; Al 2.05 4.83 -13.87; Sc 0.00 -6.29 13.99; Sc -4.09 -6.29 13.99"}, "run_times": ["relaxations with the learned potential PET-MAD, which propose the guest's sites, 3 runs (108 to 176 atoms): 88 to 501 s each on 16 vCPUs (AMD EPYC).", "r²SCAN relaxation, 17 runs (108 to 176 atoms): 44 to 569 s each on 8 vCPUs (AMD EPYC, Intel Xeon).", "r²SCAN single point, with a search for lower electronic states, in the DFT code, 2 runs (108 atoms): 219 to 231 s each on 8 vCPUs (AMD EPYC).", "PBEsol stresses of the perfect crystal, for its lattice, in the DFT code (4 atoms): 5 s on 16 vCPUs (AMD EPYC).", "PBEsol single point, with a search for lower electronic states, in the DFT code, 2 runs (108 atoms): 98 to 109 s each on 8 vCPUs (AMD EPYC).", "RPBE stresses of the perfect crystal, for its lattice, in the DFT code (4 atoms): 5 s on 16 vCPUs (AMD EPYC).", "RPBE single point, with a search for lower electronic states, in the DFT code, 2 runs (108 atoms): 78 to 102 s each on 8 vCPUs (AMD EPYC).", "r²SCAN single point, with a search for lower electronic states, in the DFT code, 6 runs (176 atoms): 561 to 1,065 s each on 16 vCPUs (AMD EPYC, Intel Xeon).", "r²SCAN single point, with a search for lower electronic states, in the DFT code, 5 runs (176 atoms): 34 to 69 s each on one H200.", "PBEsol single point, with a search for lower electronic states, in the DFT code, 2 runs (176 atoms): 374 to 403 s each on 16 vCPUs (AMD EPYC).", "RPBE single point, with a search for lower electronic states, in the DFT code, 2 runs (176 atoms): 330 to 354 s each on 16 vCPUs (AMD EPYC).", "PBEsol single point, with a search for lower electronic states, in the DFT code, 2 runs (176 atoms): 34 to 36 s each on one H200.", "RPBE single point, with a search for lower electronic states, in the DFT code, 2 runs (176 atoms): 31 to 44 s each on one H200."]}